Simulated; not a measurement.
{"material": "amorphous Y₀.₉Ta₀.₁O₁.₆ on monolayer MoSe₂", "family": "amorphous insulators on monolayer channels", "design": {"channel": "MoSe2", "host": "Y", "guest": "Ta", "share": 0.1, "nitrogen": 0}, "what": "one cell of amorphous Y₀.₉Ta₀.₁O₁.₆", "formula": "Ta4Y34O61", "method": "Quenched from the melt with the learned potential PET-MAD, which also gave the vibrations, and relaxed with its cell in r²SCAN (our DFT code). The gap with vibrations is from one snapshot, so its difference from the gap at rest is noisy. A gap is at Γ. It passes over one filled level for every 20 anions, and up to as many empty ones that are spread over fewer than ten atoms. The optical permittivity is from r²SCAN in VASP.", "check_against_measurements": {"summary": "This method failed its check, against 20 barriers for holes by photoemission on MoS₂ and WS₂ of one or more layers. A change of insulator was 1.31 eV off (root mean square), where 0.5 was allowed and predicting no change gives 1.28. The values were 1.0 eV off, and the worst, one each of TiO₂ and ZnO, 2.5 eV. Three changes of channel on silica were 0.95 eV off, against 0.57. Six conduction edges by internal photoemission were from 0.4 eV too low to 1.4 eV too high. These figures are from before hydrogen was tethered to the anions in the melt. The channel's gap, which the barrier for electrons subtracts, is unchecked, as are the density, the permittivity and the bonds.", "properties": {}}, "caveats": ["By our own rule, a cell is partly crystallised if its cations' strongest Bragg peak is over half a perfect crystal's. Glassy ones have 0.15 to 0.4 of it, and some lie between.", "The hybrid's gaps of these glasses can miss those of real films by about 2 eV either way. Silica's is 9.9 eV against a measured 8.9 (Afanas'ev and Stesmans, 2000)."], "quench_ps": 14.1, "partly_crystallised": false, "density_g_cm3": 5.257, "optical_permittivity_zz": 3.77, "gap_ev": {"r2scan": 4.122, "hse06": 5.097, "dielectric_dependent_pbe0": 5.968, "dielectric_dependent_pbe0_with_vibrations": 5.792}, "cations": {"Ta": {"anions_around": 5.75, "median_bond_angstrom": 1.961}, "Y": {"anions_around": 6.176, "median_bond_angstrom": 2.282}}, "largest_force_left_ev_angstrom": 0.044, "structure_from_learned_potential": {"lattice_angstrom": [[11.46, 0.0, 0.0], [0.0, 11.46, 0.0], [0.0, 0.0, 11.46]], "sites_fractional": [["O", 0.135, 0.3378, 0.2963], ["Y", 0.1133, 0.9326, 0.7268], ["O", 0.0442, 0.36, 0.8276], ["O", 0.5209, 0.5328, 0.5563], ["Y", 0.2317, 0.4539, 0.4287], ["Y", 0.9732, 0.2437, 0.2245], ["O", 0.3757, 0.0161, 0.1098], ["Y", 0.8363, 0.0831, 0.7524], ["O", 0.2299, 0.5983, 0.5528], ["O", 0.719, 0.4267, 0.4972], ["Y", 0.5053, 0.8751, 0.0748], ["O", 0.0244, 0.7951, 0.8809], ["O", 0.7202, 0.8835, 0.4057], ["O", 0.2575, 0.2742, 0.9181], ["O", 0.0149, 0.7812, 0.6383], ["Y", 0.8413, 0.8288, 0.5525], ["Y", 0.6055, 0.3447, 0.9271], ["Y", 0.8566, 0.9709, 0.2925], ["O", 0.5032, 0.4883, 0.0231], ["Y", 0.286, 0.1591, 0.5765], ["O", 0.212, 0.8022, 0.3069], ["O", 0.7011, 0.3945, 0.0882], ["Y", 0.8923, 0.5081, 0.4505], ["Ta", 0.2539, 0.2246, 0.2732], ["O", 0.7899, 0.967, 0.9098], ["O", 0.2625, 0.0682, 0.3377], ["O", 0.321, 0.276, 0.4167], ["O", 0.8907, 0.3103, 0.396], ["O", 0.3557, 0.5159, 0.2958], ["Y", 0.69, 0.5791, 0.6342], ["Y", 0.3974, 0.6488, 0.6204], ["O", 0.9012, 0.6003, 0.151], ["Y", 0.3955, 0.1341, 0.9191], ["O", 0.5178, 0.7397, 0.7476], ["O", 0.6223, 0.2788, 0.3024], ["O", 0.0605, 0.5797, 0.3847], ["O", 0.001, 0.3376, 0.0684], ["O", 0.7747, 0.226, 0.8693], ["O", 0.102, 0.2148, 0.5466], ["Y", 0.6145, 0.0231, 0.51], ["Y", 0.9627, 0.9373, 0.9927], ["Y", 0.47, 0.6283, 0.9054], ["Ta", 0.7135, 0.2758, 0.4376], ["O", 0.992, 0.8891, 0.1719], ["O", 0.8845, 0.0967, 0.1284], ["O", 0.3916, 0.5204, 0.7728], ["Y", 0.1263, 0.7493, 0.49], ["O", 0.9948, 0.0933, 0.3561], ["Y", 0.958, 0.6508, 0.7673], ["Y", 0.5025, 0.3617, 0.6536], ["O", 0.0108, 0.0604, 0.8509], ["O", 0.7175, 0.9569, 0.6642], ["O", 0.4798, 0.7862, 0.5046], ["O", 0.5541, 0.1883, 0.0285], ["O", 0.1672, 0.9024, 0.005], ["O", 0.2359, 0.8882, 0.5693], ["O", 0.4576, 0.79, 0.2469], ["Y", 0.5133, 0.1221, 0.2108], ["Y", 0.6077, 0.7271, 0.3701], ["O", 0.2568, 0.7936, 0.7974], ["O", 0.8988, 0.5152, 0.639], ["O", 0.5113, 0.0146, 0.3569], ["Ta", 0.9592, 0.1578, 0.5074], ["O", 0.4324, 0.0307, 0.5757], ["O", 0.3075, 0.3365, 0.6363], ["Y", 0.3974, 0.9138, 0.7192], ["O", 0.9588, 0.0191, 0.6021], ["Y", 0.0857, 0.2178, 0.9497], ["Y", 0.2322, 0.414, 0.7917], ["O", 0.8592, 0.2353, 0.6251], ["Y", 0.7291, 0.1104, 0.0239], ["O", 0.6021, 0.2223, 0.5468], ["O", 0.6618, 0.4373, 0.7613], ["O", 0.8683, 0.5386, 0.9034], ["Y", 0.0165, 0.7135, 0.2431], ["O", 0.6229, 0.7309, 0.9824], ["Y", 0.3161, 0.6724, 0.2043], ["O", 0.3827, 0.2713, 0.1872], ["Y", 0.3681, 0.9093, 0.411], ["O", 0.7853, 0.7269, 0.7218], ["O", 0.6277, 0.5891, 0.2382], ["O", 0.1363, 0.5919, 0.8737], ["O", 0.2692, 0.0544, 0.759], ["O", 0.1432, 0.152, 0.1481], ["Y", 0.6666, 0.8416, 0.8221], ["Y", 0.8602, 0.3758, 0.7718], ["Y", 0.1892, 0.9675, 0.1837], ["Y", 0.5261, 0.4304, 0.2065], ["O", 0.7786, 0.1147, 0.4298], ["Ta", 0.1871, 0.7466, 0.9418], ["O", 0.1416, 0.6622, 0.0961], ["O", 0.7686, 0.6589, 0.476], ["O", 0.5004, 0.9567, 0.8795], ["O", 0.6451, 0.9871, 0.1441], ["O", 0.4859, 0.2533, 0.8058], ["Y", 0.0156, 0.5125, 0.0179], ["O", 0.3484, 0.7302, 0.0141], ["Y", 0.7294, 0.5778, 0.0743], ["O", 0.9593, 0.8225, 0.3969]]}, "structure_after_r2scan": {"lattice_angstrom": [[11.499, 0.275, 0.094], [0.275, 11.395, -0.146], [0.094, -0.146, 11.394]], "sites_fractional": [["O", 0.1384, 0.3356, 0.2954], ["Y", 0.1066, 0.9299, 0.7186], ["O", 0.0564, 0.3562, 0.8277], ["O", 0.5241, 0.5602, 0.5508], ["Y", 0.2314, 0.4529, 0.4305], ["Y", 0.9835, 0.2511, 0.2189], ["O", 0.441, 0.0083, 0.0904], ["Y", 0.8278, 0.0833, 0.7448], ["O", 0.246, 0.6109, 0.5333], ["O", 0.7129, 0.4228, 0.5132], ["Y", 0.5536, 0.8729, 0.1473], ["O", 0.0335, 0.8001, 0.8706], ["O", 0.7017, 0.8641, 0.4029], ["O", 0.2621, 0.2598, 0.9296], ["O", 0.0112, 0.7757, 0.634], ["Y", 0.8351, 0.8246, 0.5548], ["Y", 0.605, 0.347, 0.9173], ["Y", 0.8293, 0.9588, 0.2961], ["O", 0.5317, 0.4967, 0.0318], ["Y", 0.2739, 0.1756, 0.577], ["O", 0.1955, 0.8078, 0.3027], ["O", 0.7297, 0.3609, 0.078], ["Y", 0.886, 0.5008, 0.4567], ["Ta", 0.2591, 0.2184, 0.2667], ["O", 0.7792, 0.9876, 0.9098], ["O", 0.2508, 0.0635, 0.3327], ["O", 0.3263, 0.2728, 0.4109], ["O", 0.8818, 0.3013, 0.3906], ["O", 0.3508, 0.5139, 0.2882], ["Y", 0.6864, 0.5948, 0.6599], ["Y", 0.3869, 0.6614, 0.639], ["O", 0.9009, 0.5744, 0.1572], ["Y", 0.4161, 0.1298, 0.9293], ["O", 0.5431, 0.7228, 0.7546], ["O", 0.6198, 0.2861, 0.3104], ["O", 0.0538, 0.5737, 0.3915], ["O", 0.0125, 0.3354, 0.0626], ["O", 0.7763, 0.2355, 0.8584], ["O", 0.0917, 0.2132, 0.5254], ["Y", 0.6006, 0.015, 0.5045], ["Y", 0.9475, 0.9351, 0.9856], ["Y", 0.4843, 0.6394, 0.9153], ["Ta", 0.7096, 0.2735, 0.4467], ["O", 0.9507, 0.8698, 0.165], ["O", 0.9365, 0.1062, 0.0897], ["O", 0.3979, 0.5286, 0.7811], ["Y", 0.1207, 0.7483, 0.4817], ["O", 0.9862, 0.08, 0.3363], ["Y", 0.9629, 0.6517, 0.7672], ["Y", 0.5023, 0.3779, 0.6499], ["O", 0.0005, 0.0548, 0.8377], ["O", 0.7132, 0.9585, 0.6559], ["O", 0.4722, 0.8102, 0.532], ["O", 0.5689, 0.1927, 0.0218], ["O", 0.154, 0.8947, 0.0301], ["O", 0.2292, 0.8821, 0.5619], ["O", 0.4511, 0.7715, 0.2729], ["Y", 0.5328, 0.1324, 0.2075], ["Y", 0.591, 0.6939, 0.4047], ["O", 0.2661, 0.7969, 0.8009], ["O", 0.9023, 0.513, 0.6429], ["O", 0.5114, 0.9998, 0.3322], ["Ta", 0.9526, 0.1494, 0.496], ["O", 0.4147, 0.045, 0.5522], ["O", 0.3015, 0.3588, 0.6279], ["Y", 0.3855, 0.9281, 0.6974], ["O", 0.9568, 0.0143, 0.5908], ["Y", 0.0908, 0.2004, 0.9449], ["Y", 0.2529, 0.4048, 0.8104], ["O", 0.8533, 0.2345, 0.6144], ["Y", 0.7586, 0.1559, 0.0332], ["O", 0.5945, 0.221, 0.5506], ["O", 0.659, 0.4434, 0.7633], ["O", 0.8711, 0.5371, 0.9029], ["Y", 0.0023, 0.6999, 0.2412], ["O", 0.6253, 0.7469, 0.0031], ["Y", 0.3051, 0.6759, 0.2026], ["O", 0.3876, 0.2658, 0.1793], ["Y", 0.3582, 0.9107, 0.4038], ["O", 0.7918, 0.7381, 0.7343], ["O", 0.6318, 0.571, 0.2521], ["O", 0.1433, 0.5903, 0.8713], ["O", 0.2476, 0.0624, 0.7402], ["O", 0.1564, 0.1509, 0.1453], ["Y", 0.6573, 0.861, 0.8292], ["Y", 0.8724, 0.3765, 0.772], ["Y", 0.1202, 0.974, 0.2127], ["Y", 0.5146, 0.4307, 0.214], ["O", 0.7716, 0.1046, 0.432], ["Ta", 0.1875, 0.7479, 0.9433], ["O", 0.1332, 0.6568, 0.0955], ["O", 0.7641, 0.6529, 0.4912], ["O", 0.5026, 0.983, 0.8271], ["O", 0.6959, 0.015, 0.1645], ["O", 0.4696, 0.2789, 0.8058], ["Y", 0.0242, 0.5062, 0.0096], ["O", 0.3403, 0.7159, 0.0171], ["Y", 0.7333, 0.5523, 0.0824], ["O", 0.9495, 0.8188, 0.3949]]}, "run_times": ["r²SCAN and HSE06 on the channel in our DFT code, 2 runs (3 to 12 atoms): 10 to 58 s each on 16 vCPUs (AMD EPYC).", "melt, quench and vibrations of the glass with PET-MAD, 6 runs (99 atoms): 1,136 to 1,350 s each on 4 vCPUs (AMD EPYC, Intel Xeon).", "r²SCAN relaxation of the glass in our DFT code, 6 runs (99 atoms): 85 to 481 s each on 16 vCPUs (AMD EPYC, Intel Xeon).", "levels of the glass in our DFT code, once with HSE06 and twice with dielectric-dependent PBE0, 6 runs (99 atoms): 173 to 335 s each on 16 vCPUs (AMD EPYC).", "melt and quench of the film with PET-MAD, 16 runs (126 atoms): 772 to 1,404 s each on 4 vCPUs (AMD EPYC, Intel Xeon).", "relaxation of the sheet on the film with PET-MAD and D3, 16 runs (162 atoms): 324 to 1,175 s each on 4 vCPUs (AMD EPYC, Intel Xeon).", "r²SCAN+rVV10 relaxation of the stack in our DFT code, 16 runs (162 atoms): 83 to 150 s each on 16 vCPUs (AMD EPYC)."]}